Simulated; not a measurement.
{"formula": "BeTe", "space_group": "F-43m", "property": "the elastic constants, and the bulk, shear and Young's moduli", "method": {"name": "small strains, starting from the crystal as relaxed in BLYP", "program": "our DFT code", "run_in": "BLYP", "as_run": ["Our DFT code strained the relaxed crystal, in BLYP."], "in_general": "The cell is strained slightly along each independent direction, its atoms are relaxed, and the elastic constants are read from the stresses, in the ground state's own method and magnetic order. The moduli are Hill's means for a dense polycrystal at 0 K. They say how a perfect crystal gives at first, and nothing of when it yields or breaks. Our DFT code, VASP or ABINIT gives the forces and stresses, and our own scripts fit the constants to them. Outside our DFT code they also relax the atoms, and they correct VASP's stress for its cutoff."}, "notes": ["Our DFT code strained the relaxed crystal, in BLYP."], "structure": {"cell": {"a": 5.751}, "sites": [["Be", "4a", 0, 0, 0], ["Te", "4c", 0.25, 0.25, 0.25]], "relaxed_in": "BLYP", "starting_structure": "a calculated one from the Materials Project"}, "values": {"bulk_modulus_in_GPa": 51, "shear_modulus_in_GPa": 39, "Young's_modulus_in_GPa": 94}, "notes_on_the_results": {"notes": ["Elastic constants in GPa (atoms relaxed under strains of about 1%): C₁₁ = 91.0, C₁₂ = 30.7, C₄₄ = 47.1.", "A polycrystal, by Hill's mean: bulk modulus 50.8 GPa, shear modulus 39.4 GPa, Young's modulus 93.9 GPa, Poisson's ratio 0.19."]}, "run_times": {"this_calculation": ["Our DFT code, BLYP relaxation in a fixed cell for the elastic constants, 2 runs (2 atoms, 7×7×7 k-mesh, 3 steps): 4 to 12 s each on 4 vCPUs (Intel Xeon)."]}}